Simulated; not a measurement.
{"formula": "BaCa2Se3", "space_group": "P-3m1", "property": "lattice thermal conductivity", "of": {"temperature_K": 600}, "method": {"name": "the phonons' Boltzmann equation with three-phonon, four-phonon and isotope scattering, and wave-like tunnelling between branches, on forces from r²SCAN+rVV10", "program": "The DFT code, phono3py 4.13 and FourPhonon 1.3, with our own scripts for the force constants", "known_error": "In our test of r²SCAN near 300 K on 44 crystals that are bonded in three dimensions, it lay typically 13% above single crystals' measured values and 50% above polycrystals', and one in ten was off by a factor of 2."}, "notes": ["Ba and Ca are ordered here on sites with like surroundings, over which a real sample may mix them at random. The conductivity is the ordered model's. Scattering by disorder is left out, so the disordered alloy's may be several times lower, above all where it mixes unlike masses.", "The conductivity is a mean over directions, for the perfect lattice as it is at 0 K, whether or not that survives to this temperature.", "The force constants were fitted to the forces in 124 randomly displaced supercells, with Born charges found by perturbation theory with r²SCAN.", "The strongest bonds set the cubic forces' share, which says little of a loosely held atom.", "The carriers' medians are weighted by the heat that each mode carries, and that of the free path needn't be the product of the other two. These medians follow whichever modes still carry the heat, so more scattering can raise them.", "Branches are counted from the lowest at each wavevector.", "The phonons' mesh has 2,023 wavevectors, and a listed mode's share of the heat is that of all its equivalent wavevectors together. The modes nearest Γ also stand for the longer waves that the mesh misses, so their shares, and those of the lowest frequencies, depend on the mesh. The four-phonon rates are sampled at random, so the lifetime and share of a mode that is scattered mostly that way can be far off.", "Tunnelling between branches is in the conductivity, and is left out of the shares of the heat and of the medians.", "An element's sites are numbered in the order in which the structure lists them.", "Wavevectors q are in the reciprocal axes of the conventional cell.", "The remaining notes are on the crystal's structure and ground state.", "The gap in r²SCAN+rVV10 is typically 20 to 30% too narrow, by our tests."], "values": {"conductivity_W_per_m_K": 2.4, "conductivity_by_axis_W_per_m_K": {"a": 2.5, "b": 2.5, "c": 2.2}, "isotopically_pure_conductivity_W_per_m_K": 2.4, "conductivity_in_100_nm_grains_W_per_m_K": 1.9, "conductivity_by_axis_within_one_100_nm_grain_W_per_m_K": {"a": 2.1, "b": 2.1, "c": 1.6}, "frequency_below_which_heat_is_carried_in_100_nm_grains_cm-1": {"50%": 70, "90%": 124}, "percent_of_heat_by_the_lowest_three_branches_in_100_nm_grains": 56, "lattice_thermal_diffusivity_mm2_per_s": 1.7, "isochoric_heat_capacity_MJ_per_m3_K": 1.42, "heat_carriers": {"median_free_path_nm": 11, "median_speed_km_per_s": 2.0, "median_lifetime_ps": 5.3, "percent_of_heat_capacity_that_carries_half_the_heat": 3.5}, "frequency_below_which_heat_is_carried_cm-1": {"50%": 61, "90%": 119}, "percent_of_heat_by_frequency_cm-1": {"0 to 20": 11, "20 to 40": 20, "40 to 60": 19, "60 to 80": 16, "80 to 100": 14, "100 to 120": 11, "120 to 140": 5, "over 140": 5}, "percent_of_heat_by_branch": {"1": 25, "2": 18, "3": 20, "4": 8, "5": 9, "6": 7, "7 to 18": 13}, "modes_that_carry_the_most_heat": [{"branch": 1, "at": "q = (1/17, 0, 1/7)", "equivalent_wavevectors": 6, "frequency_cm-1": 16, "speed_km_per_s": 2.2, "lifetime_ps": 130, "percent_of_heat": 3.2}, {"branch": 2, "at": "q = (1/17, 0, 1/7)", "equivalent_wavevectors": 6, "frequency_cm-1": 16, "speed_km_per_s": 2.3, "lifetime_ps": 110, "percent_of_heat": 2.8}, {"branch": 3, "at": "q = (0, 0, 1/7)", "equivalent_wavevectors": 2, "frequency_cm-1": 19, "speed_km_per_s": 4.3, "lifetime_ps": 66, "percent_of_heat": 2.2}, {"branch": 1, "at": "q = (1/17, 1/17, 0)", "equivalent_wavevectors": 6, "frequency_cm-1": 20, "speed_km_per_s": 2.2, "lifetime_ps": 87, "percent_of_heat": 1.8}, {"branch": 3, "at": "q = (1/17, 0, 0)", "equivalent_wavevectors": 6, "frequency_cm-1": 23, "speed_km_per_s": 4.5, "lifetime_ps": 12, "percent_of_heat": 1.4}, {"branch": 1, "at": "q = (1/17, 1/17, 2/7)", "equivalent_wavevectors": 12, "frequency_cm-1": 29, "speed_km_per_s": 2.2, "lifetime_ps": 33, "percent_of_heat": 1.2}, {"branch": 1, "at": "q = (0, 1/17, 2/7)", "equivalent_wavevectors": 6, "frequency_cm-1": 24, "speed_km_per_s": 2.4, "lifetime_ps": 54, "percent_of_heat": 1.2}, {"branch": 3, "at": "q = (0, 1/17, 1/7)", "equivalent_wavevectors": 6, "frequency_cm-1": 30, "speed_km_per_s": 4.3, "lifetime_ps": 12, "percent_of_heat": 1.1}], "heat_capacity_weighted_anharmonic_linewidth_percent_of_frequency": 2.8, "that_linewidth_without_four_phonon_scattering_percent": 1.6, "cubic_forces_at_classical_thermal_displacements_percent_of_harmonic": 27, "four_phonon_percent_of_heat_carrying_phonons_scattering": 17, "tunnelling_percent_of_conductivity": 6}, "structure": {"cell": {"a": 4.334, "c": 10.692}, "sites": [["Ba", "1a", 0, 0, 0], ["Ca", "2d", "1/3", "2/3", 0.3449], ["Se", "1b", 0, 0, 0.5], ["Se", "2d", "1/3", "2/3", 0.8091]], "relaxed_in": "r²SCAN+rVV10", "starting_structure": "a calculated one from the Open Quantum Materials Database"}, "ground_state": {"method": "r²SCAN+rVV10", "program": "dft", "energy_above_hull_meV_per_atom": 37, "magnetic_order": "none"}, "notes_on_the_results": {"notes": ["The conductivity would be 25% higher without four-phonon scattering, and 1% lower in the relaxation-time approximation.", "Our own correction for the longest sound waves, which phono3py's mesh samples poorly, gives 6% of the conductivity.", "The grains' walls are taken to scatter every phonon. The conductivity in grains includes 0.15 W/(m K) of tunnelling, which was calculated again with the walls' scattering added to the modes' widths. The values by axis within one grain include tunnelling.", "Tunnelling isn't calculated again for the mean values without four-phonon scattering and with one isotope of each element, but is held at 0.15 W/(m K).", "By the fitted force constants, the lowest optical mode at Γ is 77 cm⁻¹, moving the atoms mostly perpendicular to c, with 50% of its kinetic energy on Ba, 36% on Se (36% on Se1) and 14% on Ca; and the lowest mode of the waves that double the cell, at A, is 41 cm⁻¹, moving the atoms mostly perpendicular to c, with 59% of its kinetic energy on Ba and 36% on Se (36% on Se2). A mode can be low because its atoms are heavy, so these shares needn't show which atom is held most loosely.", "A separate calculation of its harmonic spectrum, by frozen waves, found no imaginary mode at its own wavevectors."]}, "run_times": {"this_property": ["Drawing of randomly displaced supercells: 1 s on 4 vCPUs (AMD EPYC).", "r²SCAN+rVV10 single point, 94 runs: from 7 s (30 atoms, 8 k-points) to 27 s (30 atoms, 36 k-points) on 16 vCPUs (AMD EPYC), summing to 17 min.", "r²SCAN+rVV10 single point, 34 runs: from 10 s (24 atoms, 2×2×2 k-mesh) to 22 s (18 atoms, 18 k-points) on 4 vCPUs (AMD EPYC), summing to 10 min.", "r²SCAN DFPT permittivity and Born charges with their ground state (6 atoms, 72 k-points, further k-points of its own for the field's response): 44 s on 4 vCPUs (AMD EPYC).", "phono3py and FourPhonon, phonon Boltzmann transport with three-phonon scattering and randomly sampled four-phonon processes, after a fit of force constants to given forces (6 atoms, 2,023 three-phonon q-points): 2.7 min on 16 vCPUs (AMD EPYC).", "Together these used 5.9 vCPU-hours."]}}